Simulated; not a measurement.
{"formula": "KGdMo2O8", "space_group": "P-1", "property": "altermagnetism and spin splitting", "method": {"name": "r²SCAN", "program": "dft", "known_error": "Its classing of a given order agreed with a second analysis for all 137 antiferromagnets in our tests, so it is as sure as the calculated order and structure."}, "notes": ["These values belong to the calculated collinear order, which may well not be the real one, and another order would have others.", "The remaining notes are on the crystal's structure and ground state.", "In a wide-gap oxide of Ti, V, Nb, Ta, Mo or W, the gap in r²SCAN is typically 0 to 15% below the measured edge of absorption, by our tests.", "r²SCAN can choose the wrong magnetic order, or give one to a crystal that really has none."], "caution": "The crystal's structure or ground state is in some doubt; see the notes after the results.", "values": {"is_altermagnet": false, "largest_spin_moment_within_a_sphere_μB": 6.87}, "structure": {"cell": {"a": 5.286, "b": 6.914, "c": 10.677, "alpha": 93.98, "beta": 103, "gamma": 112.46}, "sites": [["K", "2i", 0.19, 0.3055, 0.0567], ["Gd", "2i", 0.3075, 0.1866, 0.4382], ["Mo", "2i", 0.0424, 0.4279, 0.6714], ["Mo", "2i", 0.4249, 0.0618, 0.7832], ["O", "2i", 0.0544, 0.3573, 0.306], ["O", "2i", 0.175, 0.0595, 0.6295], ["O", "2i", 0.2387, 0.4102, 0.8185], ["O", "2i", 0.2544, 1.0018, 0.9042], ["O", "2i", 0.2727, 0.8124, 0.4147], ["O", "2i", 0.2827, 0.4831, 0.5679], ["O", "2i", 0.2882, 0.6945, 0.1579], ["O", "2i", 0.4301, 0.1267, 0.2493]], "relaxed_in": "r²SCAN", "starting_structure": "a calculated one from the Materials Project"}, "ground_state": {"method": "r²SCAN", "program": "dft", "energy_above_hull_meV_per_atom": 0, "magnetic_order": "antiferromagnetic", "kind_of_order_is_decided_in_this_method": false}, "notes_on_the_results": {"notes": ["In the calculated order, spins are opposed in all of the Gd–Gd pairs at 3.87 Å and in all at 3.98 Å. The real crystal's pattern can be another.", "It isn't an altermagnet, since an inversion takes one spin's atoms to the other's, which makes the two spins' bands the same at every k-point. None of the orders that were searched is one.", "The remaining notes are on the crystal's structure and ground state.", "The magnetic order is undecided, since the lowest states are too close to rank with confidence."]}}